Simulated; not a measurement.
{"formula": "Cd3BeO4", "space_group": "Pmn2_1", "property": "dielectric response", "method": {"name": "r²SCAN perturbation theory, at 0 K", "program": "dft", "known_error": "In our tests against measurements, in r²SCAN, electronic permittivities of main-group and closed-shell compounds were typically 4% too high (65 crystals), and static ones under 20 were 4% off (85, mostly measured at room temperature)."}, "notes": ["In our tests on crystals that have gaps under 1.5 eV and no Pb or Bi, the electronic permittivity was up to 40% off.", "The indices and the reflectance, at normal incidence, hold well below the gap and above the vibrations, and the polarisability is by Clausius and Mossotti's relation. A single permittivity is a mean over directions, and the single index and the reflectance follow from the mean electronic permittivity. The principal indices are listed lowest first, and the birefringence is their spread.", "Tensors have x along a and y in the plane of a and b, and a Born tensor is that of the atom at its site's listed position, with a row for each direction of the field. An element's sites are numbered in the structure's order.", "The listed frequencies are harmonic, at Γ and transverse, with each degenerate set given once. Stability away from Γ wasn't calculated.", "The static permittivity is for a cell that keeps its shape, so it leaves out any part from a piezoelectric strain.", "The remaining notes are on the crystal's structure and ground state.", "The gap of an oxide of Zn, Cd, In or tetravalent Sn in r²SCAN is often half the real one."], "caution": "Some of these results are doubtful; see the notes after them.", "values": {"static_permittivity": 10.4, "electronic_permittivity": 4.94, "ionic_permittivity": 5.5, "refractive_index": 2.22, "principal_refractive_indices": [2.219, 2.223, 2.226], "birefringence": 0.007, "reflectance_below_the_gap": 0.144, "electronic_polarisability_Å3_per_formula_unit": 14.3, "static_permittivity_tensor": [[10.6, 0, 0], [0, 9.94, 0], [0, 0, 10.8]], "electronic_permittivity_tensor": [[4.96, 0, 0], [0, 4.92, 0], [0, 0, 4.94]], "born_charges_e": [{"site": "Cd1", "mean": 2.31, "tensor": [[2.36, 0, 0], [0, 2.24, -0.12], [0, 0.13, 2.33]]}, {"site": "Cd2", "mean": 2.26, "tensor": [[2.18, 0.11, 0.12], [-0.17, 2.27, -0.06], [-0.13, 0.06, 2.32]]}, {"site": "Be", "mean": 1.94, "tensor": [[1.98, 0, 0], [0, 1.96, 0.02], [0, 0, 1.89]]}, {"site": "O1", "mean": -2.21, "tensor": [[-2.04, 0, 0], [0, -2.45, -0.13], [0, -0.13, -2.15]]}, {"site": "O2", "mean": -2.19, "tensor": [[-2.09, 0, 0], [0, -2.02, 0.04], [0, 0.02, -2.48]]}, {"site": "O3", "mean": -2.18, "tensor": [[-2.28, 0.13, -0.13], [0.14, -2.14, 0.06], [-0.12, 0.05, -2.12]]}], "infrared_active_frequencies_cm-1": [62, 80, 88, 105, 107, 127, 128, 131, 135, 149, 156, 287, 293, 305, 355, 356, 369, 372, 372, 426, 429, 448, 459, 480, 487, 498, 512, 517, 597, 601, 607, 640, 657, 693, 711], "permittivity_that_each_adds": [0.0, 0.0, 0.02, 0.04, 0.0, 0.01, 0.02, 0.02, 0.0, 0.17, 0.0, 1.36, 1.44, 1.18, 0.0, 0.0, 0.0, 0.03, 0.04, 0.0, 0.0, 0.02, 0.0, 0.0, 0.03, 0.02, 0.03, 0.01, 0.02, 0.0, 0.42, 0.0, 0.32, 0.28, 0.0], "other_optical_frequencies_cm-1": [51, 73, 93, 124, 309, 359, 395, 443, 505, 647], "highest_polar_longitudinal_frequency_cm-1": 763}, "structure": {"cell": {"a": 6.666, "b": 5.839, "c": 5.415}, "sites": [["Cd", "2a", 0, 0.1474, 0], ["Cd", "4b", 0.2449, 0.3259, 0.4961], ["Be", "2a", 0, 0.8228, 0.4931], ["O", "2a", 0, 0.0914, 0.5959], ["O", "2a", 0, 0.818, 0.1909], ["O", "4b", 0.2081, 0.6884, 0.5922]], "relaxed_in": "r²SCAN", "starting_structure": "a calculated one from the Alexandria database"}, "ground_state": {"method": "r²SCAN", "program": "dft", "energy_above_hull_meV_per_atom": 107, "magnetic_order": "none"}, "notes_on_the_results": {"notes": ["The k-mesh may be coarse for the vibrations. It wasn't refined further, since a small error in their forces would change the static permittivity by under 4%.", "The least direct gap is only 0.86 eV in r²SCAN, whose gaps are usually too narrow, so the electronic permittivity and the figures that follow from it may be too large. In our tests r²SCAN's ε∞ was 7% above measurement in GaAs, but 29% in Cu₂O, whose band edge has d states.", "Of the 5.50 that the ions add to the mean permittivity, 1.44 comes from the vibration at 293 cm⁻¹ (kinetic energy 71% O and 20% Cd), 1.36 from that at 287 cm⁻¹ (71% O and 19% Cd) and 1.18 from that at 305 cm⁻¹ (73% O, 17% Cd and 10% Be). The lowest vibration that adds 0.1 or more is at 149 cm⁻¹ (95% Cd), and adds 0.17. The polar vibrations' mean frequency, weighted by what each adds and taken over inverse squares, is 304 cm⁻¹. That leaves out those under 131 cm⁻¹, which together add only 0.10.", "The lowest optical vibration's kinetic energy is 91% Cd, and the highest one's 78% Be and 22% O."]}, "run_times": {"this_property": ["r²SCAN DFPT Γ-point phonons, permittivity and Born charges with their ground state (16 atoms, 120 k-points, 448-point k-mesh for the density and further k-points of its own for the field's response): 3.1 min on 16 vCPUs (AMD EPYC)."]}}